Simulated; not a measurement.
{"formula": "CaLaMgIn", "space_group": "F-43m", "property": "Bader charges", "method": {"name": "r²SCAN, with Bader's analysis of the density", "program": "our DFT code", "known_error": "In our tests on over 100 crystals, our DFT code's and VASP's mean charges of an element differed by 0.01 e in the median, and by about 0.3 e at most, in perchlorates, where our DFT code's match a calculation with all the electrons."}, "notes": ["A Bader charge is not an oxidation state: in a salt it's usually smaller, and in an alloy it also counts how the atoms share the space.", "Our own script averages the atoms' charges, and gives any maximum of the density on a bond between two like atoms of a non-metal or metalloid to those atoms.", "Electrons between the atoms, as in an electride, count as an atom's unless the density has a maximum there."], "structure": {"cell": {"a": 7.837}, "sites": [["Ca", "4a", 0, 0, 0], ["La", "4b", 0.5, 0.5, 0.5], ["Mg", "4c", 0.25, 0.25, 0.25], ["In", "4d", 0.75, 0.75, 0.75]], "relaxed_in": "r²SCAN", "starting_structure": "a calculated one from the Alexandria database"}, "values": {"mean_charges_e": {"Ca": 1.29, "La": 0.97, "Mg": -0.32, "In": -1.94}, "mean_basin_volumes_Å3": {"Ca": 16.2, "La": 29.7, "Mg": 28.4, "In": 46.0}}, "ground_state": {"method": "r²SCAN", "program": "our DFT code", "energy_above_hull_meV_per_atom": 35, "magnetic_order": "none"}, "run_times": {"this_property": ["Our DFT code, r²SCAN single point with Bader charges (4 atoms, 12×12×12 k-mesh): 11 s on 4 vCPUs (AMD EPYC)."]}}